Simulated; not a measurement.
{"formula": "Hf3ZrO8", "space_group": "P1", "property": "spontaneous polarisation and its reversal", "method": {"name": "r²SCAN, by the Berry phase along a path from a relaxed non-polar structure, at 0 K", "program": "The DFT code, with our own scripts for that structure, the path, the branch and the barrier", "known_error": "In our tests on 22 ferroelectric phases, the polarisation at 0 K was typically 28% from the one measured at finite temperature and usually too high, by half or more in all five with barriers under 5 meV per atom. At worst it was 6.6 times the measured one in SrBi₂Ta₂O₉ and 3.5 times in Sn₂P₂S₆, or 1.9 and 2.3 times other published values, which we took up only after seeing those misses. No measurement tests the barrier or the field."}, "notes": ["The polarisation by this route is the change from the reference, a non-polar structure halfway to the reversed crystal, on the one branch that the Berry phase follows over 7 points of a path from there to the crystal, which are interpolated and not relaxed. It is the charge that this route carries, and one that moves other atoms, or turns whole molecules, can give another size or the opposite sign.", "A reference has to be non-polar with this model's order of the atoms, which can rule out the usual route, so the disordered alloy's barrier may be far lower. Two orders of one nitride alloy gave us 169 and 404 meV per atom.", "The components add as vectors along the cell's oblique axes, and so aren't projections.", "The reference was relaxed with its symmetry held, and is given with its own axes, origin and order of sites.", "The ideal field comes from the path's steepest slope of the energy against the polarisation, with the whole crystal turning over at once. Real crystals switch at far lower fields, by moving the walls between domains, if they don't break down first.", "The values leave out spin–orbit coupling.", "The remaining notes are on the crystal's structure and ground state.", "The gap in r²SCAN is typically 20 to 30% too narrow, by our tests."], "caution": "Some of these results are doubtful; see the notes after them.", "values": {"spontaneous_polarisation_μC_per_cm2": null, "switching_barrier_upper_bound_meV_per_atom": 60.7, "polar_well_depth_upper_bound_meV_per_atom": 26.9, "ideal_switching_field_upper_bound_MV_per_cm": 69.3, "polarisation_by_this_route_μC_per_cm2": 51.9, "its_components_along_the_axes_μC_per_cm2": {"a": -1.5, "b": 51.9, "c": -1.3}, "quanta_between_branches_μC_per_cm2": {"a": 60.1, "b": 60.5, "c": 62.7}, "shifts_along_the_polarisation_Å": {"Hf1": 0.28, "Hf2": 0.29, "Hf3": 0.28, "Zr": 0.27, "O1": -0.28, "O2": -0.24, "O3": -0.31, "O4": -0.29, "O5": 0.29, "O6": 0.28, "O7": 0.27, "O8": 0.27}, "reference_band_gap_eV": 3.93, "reference_energy_above_the_crystal_meV_per_atom": 55.6, "reference_structure": {"space_group": "Pm-3m", "cell": {"a": 5.066}, "sites": [["Hf", "3c", 0, 0.5, 0.5], ["Zr", "1a", 0, 0, 0], ["O", "8g", 0.2507, 0.2507, 0.2507]]}}, "structure": {"cell": {"a": 5.041, "b": 5.069, "c": 5.256, "alpha": 90.09, "beta": 90.01, "gamma": 90.15}, "sites": [["Hf", "1a", 0, 0, 0], ["Hf", "1a", 0, 0.5007, 0.4353], ["Hf", "1a", 0.5346, 0.5004, 0.9356], ["Zr", "1a", 0.5329, 0.0008, 0.4989], ["O", "1a", 0.1954, 0.1417, 0.3358], ["O", "1a", 0.2008, 0.6429, 0.1035], ["O", "1a", 0.3369, 0.1406, 0.8374], ["O", "1a", 0.3373, 0.6371, 0.6027], ["O", "1a", 0.7301, 0.2514, 0.1981], ["O", "1a", 0.7312, 0.7498, 0.2353], ["O", "1a", 0.8069, 0.2504, 0.7001], ["O", "1a", 0.8076, 0.7491, 0.7367]], "relaxed_in": "r²SCAN", "starting_structure": "an ordered model of a disordered alloy, made by putting other elements into a structure from the Materials Project or the Crystallography Open Database and relaxing it with the learned potential PET-OMat"}, "ground_state": {"method": "r²SCAN", "program": "dft", "energy_above_hull_meV_per_atom": 20, "magnetic_order": "none"}, "notes_on_the_results": {"notes": ["The polarisation is given as this route's and not as the crystal's, since another route gives a different one, and might be the easier if the paths were relaxed.", "The shifts of the crystal's sites run from the reference to the crystal, and are measured from the mean of the O atoms. The largest shift in any direction is 0.77 Å, of O.", "The path has a hump, 63% of the way from the crystal to the reference. It may be far smaller or absent on a better path, and another route could be easier. Without the hump, the barrier would be the reference's own height.", "The path has a gap at every point that was calculated.", "Another reference, in space group R-3, lies 132 meV per atom above the crystal. Its unrelaxed path's barrier is 176 meV per atom. By that route the polarisation would be 190 μC/cm² along [−0.01 −1 −0.01], since other atoms end in other places, and so more or less charge is carried across the crystal.", "Another reference, in space group C2/m, lies 26.9 meV per atom above the crystal. Its unrelaxed path's barrier is 290 meV per atom. By that route the polarisation would be 134 μC/cm² along [−0.01 0.43 1], since other atoms end in other places, and so more or less charge is carried across the crystal.", "Another reference, in space group C2/m, lies 26.9 meV per atom above the crystal, so the polar well is at most that deep. Its unrelaxed path's barrier is 315 meV per atom. By that route the polarisation would be 137 μC/cm² along [−0.01 0.42 −1], since other atoms end in other places, and so more or less charge is carried across the crystal.", "The search went on to far references, which take a large shear, or a shift of over 1.2 Å for some atom or 0.56 Å as a root mean square. Their paths' values are printed only for comparison, since a real crystal may well not switch by so long a route.", "A far one, in space group P-1, lies 129 meV per atom above the crystal. Its unrelaxed path's barrier is 858 meV per atom, and it carries 69.1 μC/cm²."]}, "run_times": {"this_property": ["r²SCAN relaxation, 7 runs (12 atoms): from 6 s (90 k-points, 8 steps) to 21 s (90 k-points, 16 steps) on 16 vCPUs (AMD EPYC), summing to 78 s.", "r²SCAN relaxation, 2 runs (12 atoms, 72 k-points, 2 steps): 5 s each on 4 vCPUs (AMD EPYC).", "r²SCAN single point, 4 runs (12 atoms): from 7 s (500 k-points) to 12 s (240 k-points) on 4 vCPUs (AMD EPYC), summing to 39 s.", "r²SCAN single point (12 atoms, 240 k-points): 8 s on 16 vCPUs (AMD EPYC).", "r²SCAN single point with band energies, 3 runs (12 atoms): from 9 s (72 k-points, bands at 121 k-points) to 10 s (60 k-points, bands at 192 k-points) on 16 vCPUs (AMD EPYC), summing to 28 s.", "r²SCAN single point with band energies, 7 runs (12 atoms): from 4 s (81 k-points, bands at 6 k-points) to 10 s (81 k-points, bands at 78 k-points) on 4 vCPUs (AMD EPYC), summing to 49 s.", "r²SCAN single point with Berry-phase polarisation, 35 runs (12 atoms, 5×5×5 k-mesh): 8 to 60 s each on 4 vCPUs (AMD EPYC), summing to 25 min.", "Together these used 2.3 vCPU-hours."]}}